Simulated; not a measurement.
{"formula": "Hg3BeS4", "space_group": "I-42m", "property": "band gap's change with temperature", "method": {"name": "the non-adiabatic theory of Allen, Heine and Cardona, with r²SCAN's electrons and harmonic phonons from displaced atoms in a supercell, and a learned potential's thermal expansion", "program": "VASP 6.6.1, with our DFT code for the Born charges, the electronic permittivity and the expansion's effect on the gap; UPET 0.3.1 for the learned potentials; phonopy 4.13.0 to test the phonons; and our own scripts for the force constants, the longest polar waves, Fröhlich's estimate and the expansion", "known_error": "In our tests on tetrahedral group IV, III–V and II–VI semiconductors, 12 slopes near 300 K were typically 12% off measurement, mostly too gentle, and 15 zero-point shifts 40% off (most against the values in Miglio et al., arXiv:2011.12765), mostly too large in size, but other crystals may err far more: in LiH the method missed nearly all of the gap's measured fall from 0 to 300 K."}, "notes": ["Each shift, and each change of the cell, is from the static crystal, whose atoms are at rest. A band edge's shift is positive upward in energy. The edges' wave vectors are the ground state's, and a real or warm crystal may order its valleys otherwise. Excitons, spin–orbit coupling and the phonons' anharmonicity are left out.", "The thermal expansion is by the quasi-harmonic approximation to first order, in the learned potential PET-OMAD, on a structure that the potential relaxed and DFT didn't. Its strains are put on the cell that is given, and DFT gives their effect on the gap.", "Such potentials' expansions are typically 10 to 20% off measurement, and sometimes far more, and they often err on which axis expands more.", "The phonons were calculated in one supercell, of 64 atoms and with one wave vector for its electrons, and interpolated to a mesh of 18×18×18, with a correction for longer polar waves.", "A broadening of the levels by 20 meV leaves the polar phonons' part of the slope unsure by about 20%, and usually too steep.", "The interpolation has the atoms' dipoles but not their quadrupoles, which overstates the piezoelectric coupling to sound, and can steepen the gap's fall by a few hundredths of a meV/K.", "With Hg, spin–orbit coupling can change an edge and its shift.", "The real gap of some compounds of Hg widens with warming. If this is such a crystal, even the slope's sign may be wrong. After our tests, and with our DFT code, this method gave PbTe +0.03 meV/K in all and −0.08 at a fixed lattice, against a measured +0.3 to +0.5 (quoted in arXiv:1809.02643).", "Fröhlich's binding, αħω, is what the field of the polar phonons alone would give a carrier at its band edge, and is only for comparison. Its mass is the square of the mean of √m over directions and over the edge's bands, a polar phonon's energy from the edge.", "The gap at 300 K is the ground state's gap without spin–orbit coupling plus the shift, so it has that gap's error."], "caution": "The crystal's structure or ground state is in some doubt; see the notes after the results.", "structure": {"cell": {"a": 5.661, "c": 11.19}, "sites": [["Hg", "2a", 0, 0, 0], ["Hg", "4d", 0, 0.5, 0.25], ["Be", "2b", 0, 0, 0.5], ["S", "8i", 0.2164, 0.2164, 0.39]], "relaxed_in": "r²SCAN", "starting_structure": "a calculated one from the Open Quantum Materials Database"}, "values": {"slope_at_300_K_meV_per_K": 0.11, "zero_point_shift_meV": -80, "shift_at_300_K_meV": -22, "change_from_0_to_300_K_meV": 58, "band_gap_at_300_K_in_r²SCAN_eV": 0.77, "by_vibrations_at_a_fixed_lattice": {"slope_at_300_K_meV_per_K": 0.15, "zero_point_shift_meV": -66, "shift_at_300_K_meV": -3}, "by_thermal_expansion": {"slope_at_300_K_meV_per_K": -0.04, "zero_point_shift_meV": -14, "shift_at_300_K_meV": -19}, "valence_edge_at_a_fixed_lattice": {"at": "Γ", "slope_at_300_K_meV_per_K": 0.06, "zero_point_shift_meV": 44, "shift_at_300_K_meV": 46}, "conduction_edge_at_a_fixed_lattice": {"at": "Γ", "slope_at_300_K_meV_per_K": 0.2, "zero_point_shift_meV": -22, "shift_at_300_K_meV": 43}, "frohlich_coupling": {"hole": 1.4, "electron": 0.65}, "frohlich_binding_meV": {"hole": 32, "electron": 15}, "frohlich_mass_m_e": {"hole": 0.51, "electron": 0.11}, "mean_electronic_permittivity": 7.9, "mean_static_permittivity": 19.6, "mean_polar_phonon_meV": 23, "mean_phonon_meV": 25, "rms_displacement_along_one_axis_pm": {"Be": {"0 K": 7.1, "300 K": 11.0}, "S": {"0 K": 5.2, "300 K": 11.5}, "Hg": {"0 K": 4.7, "300 K": 17.2}}, "volume_change_in_a_learned_potential_percent": {"0 K": 0.61, "300 K": 0.85}, "axes_change_at_300_K_in_a_learned_potential_percent": {"a": 0.25, "c": 0.34}}, "ground_state": {"method": "r²SCAN", "program": "our DFT code", "energy_above_hull_meV_per_atom": 50, "band_gap_eV": 0.79, "band_gap_with_spin_orbit_eV": 0.78, "magnetic_order": "none"}, "notes_on_the_results": {"notes": ["A second learned potential, PET-MAD, gives its own expansion, likewise of a structure that it relaxed, which moves the gap by −13 meV at 0 K and −12 meV at 300 K, with a slope of −0.020 meV/K.", "Halving that mesh moves the shifts at 0 and 300 K by 17 and 7 meV, and the slope by 0.05 meV/K.", "In VASP's runs for the vibrations, the gap between the wave vectors of the ground state's edges is 0.80 eV before any shift.", "The remaining notes are on the crystal's structure and ground state.", "Without spin–orbit coupling, a narrow gap in r²SCAN of a compound of Sb, Te, Hg or Tl can be too wide as well as too narrow."]}, "run_times": {"this_property": ["Our DFT code, r²SCAN single point, 8 runs (8 atoms, 200 k-points): 9 to 12 s each on 4 vCPUs (AMD EPYC), summing to 83 s.", "Our DFT code, r²SCAN DFPT permittivity and Born charges with their ground state (8 atoms, 200 k-points, 600-point k-mesh for the density and further k-points of its own for the field's response): 64 s on 16 vCPUs (AMD EPYC).", "The learned potential PET-OMAD, relaxation, and quasi-harmonic phonons in supercells (8-atom unit cell): 1.9 min on 4 vCPUs (AMD EPYC).", "Our DFT code, r²SCAN single point with band energies, 7 runs (8 atoms, 147 k-points, bands at 37 k-points): 13 to 15 s each on 4 vCPUs (AMD EPYC), summing to 96 s.", "The learned potential PET-MAD, relaxation, and quasi-harmonic phonons in supercells (8-atom unit cell): 2.9 min on 4 vCPUs (AMD EPYC)."]}}